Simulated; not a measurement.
{"formula": "In2S5", "space_group": "Cc", "property": "refractive index and optical absorption", "method": {"name": "r²SCAN+rVV10 by independent particles, moved to HSE06's gap, without excitons, local fields, phonons or spin–orbit coupling", "program": "dft", "known_error": "In our tests on 54 crystals with direct gaps over 1.2 eV, it missed the refractive index measured below the gap by 3% on average, while Abbe numbers were about a quarter too high, and absorption near the edge was often only half the measured."}, "notes": ["Local fields, which are strong in a molecule or a molecular ion, would lower the index most along its bonds, and can halve the birefringence.", "The onsets share the error of HSE06's gap. In our tests on 150 semiconductors to which it gave 1 to 4 eV, HSE06 missed the measured gap by 0.3 eV on average, and was up to about 1 eV too narrow in ionic ones.", "The remaining notes are on the crystal's structure and ground state.", "The gap in r²SCAN+rVV10 is typically 20 to 30% too narrow, by our tests."], "caution": "Some of these results are doubtful; see the notes after them.", "values": {"refractive_index_at_long_wavelengths": 2.59, "electronic_permittivity": 6.7, "refractive_index_at_589_nm": 2.86, "refractive_index_at_589_nm_by_polarisation": {"perpendicular to the bc plane": 2.67, "along c": 2.95, "along b": 2.96}, "birefringence_at_long_wavelengths": 0.205, "birefringence_at_589_nm": 0.288, "abbe_number": null, "onset_of_direct_absorption_at_1_per_μm_eV": 2.04, "onset_above_band_gap_eV": 0.1, "onset_of_direct_absorption_at_10_per_μm_eV": 2.98, "direct_absorption_at_589_nm_per_μm": 1.3, "efficiency_of_an_ideal_solar_cell_0.5_μm_thick_by_direct_absorption_percent": 19.8}, "structure": {"cell": {"a": 3.98, "b": 14.93, "c": 11.157, "beta": 94.26}, "sites": [["In", "4a", 0, 0.0127, 0], ["In", "4a", 0.0507, 0.3765, 0.7427], ["S", "4a", 0.0512, 0.0199, 0.2612], ["S", "4a", 0.1035, 0.3167, 0.1374], ["S", "4a", 0.3729, 0.3509, 0.9906], ["S", "4a", 0.4358, 0.2819, 0.2788], ["S", "4a", 0.4979, 0.1122, 1.0104]], "relaxed_in": "r²SCAN+rVV10", "starting_structure": "a guess, made by putting other elements into another crystal's structure, and relaxing or resizing it with learned potentials"}, "ground_state": {"method": "r²SCAN+rVV10", "program": "dft", "energy_above_hull_meV_per_atom": 73, "magnetic_order": "none"}, "notes_on_the_results": {"notes": ["Every transition is moved up by 0.52 eV, which makes the least direct gap 1.94 eV, as in HSE06. That is also its band gap.", "The transition across r²SCAN+rVV10's least direct gap, at Γ, is weak: its Kane energy 2|p|²/m is 0.92 eV, as a mean over polarisations. The first transition at that point whose mean Kane energy is 1 eV or more lies 0.91 eV higher.", "Some polarisation reaches 1 per μm at 1.95 eV, and at 2.65 eV all of them do, a spread of 0.70 eV. The first polarisation lies along b and the last perpendicular to the bc plane, 90° apart.", "Up to 9 eV, the mean ε₂, smoothed, has a peak of 9.9 at 5.8 eV.", "Light of 589 nm lies above the direct gap, so the index there is the real part of a complex one, which we haven't tested and which can change fast with the wavelength. The mean index rises by 0.2063 from 656 to 486 nm, for an Abbe number of 9.0, which doesn't count, since the crystal absorbs at or near those wavelengths.", "Sunlight (AM1.5G) offers 15.9 mA/cm² above the band gap of 1.94 eV, of which a film 500 nm thick on a mirror, with no reflection at its front, absorbs 13.1. With only the radiative loss of a perfect absorber with that gap, a film's efficiency would be 19.8%.", "The remaining notes are on the crystal's structure and ground state.", "The crystal's strongest bonds, judged by their lengths, formed layers before its relaxation, and now form a three-dimensional network.", "Learned potentials relaxed some other structures of this formula and put them higher, and DFT didn't calculate them, so one may still be lower."]}, "run_times": {"this_property": ["HSE06 single point with band energies (14 atoms, 60 k-points, bands at 2 k-points): 38 s on 32 vCPUs (AMD EPYC).", "r²SCAN+rVV10 single point with independent-particle optics, 2 runs (14 atoms, 60 k-points): 50 s (1 k-point for the optics, 21 empty bands) and 7.9 min (62 empty bands) on 4 vCPUs (AMD EPYC).", "Together these used 55 vCPU-minutes."]}}